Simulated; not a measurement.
{"formula": "Ag2PdBr4", "space_group": "Cmce", "property": "relaxed structure and formation energy", "method": {"name": "r²SCAN+rVV10", "program": "dft"}, "notes": ["A learned potential took the relaxation's first steps, and DFT finished it. No distortion of lower symmetry was looked for, except any that an order of spins or orbitals brings, so the crystal may be unstable against one.", "The hull is built from a list of measured and predicted phases of these elements, in the same method. Most of those were relaxed by a learned potential and then loosely by DFT, which in a few left the potential's cell as it was.", "In our tests the cohesive energies of 22 transition metals missed by 0.4 eV per atom on average, and a compound carries its elements' errors in proportion.", "A label such as Br1 counts that element's sites, in the structure's order.", "The formation energy is relative to fcc Ag, fcc Pd (ferromagnetic in r²SCAN+rVV10, unlike the real metal; the moments lower that metal by about 10 meV per Pd atom) and solid Br₂.", "Our list of phases has no other structure of this formula, so none was compared.", "r²SCAN+rVV10 puts Cu's and Ag's filled d levels too high, so such a compound's gap is typically 1 to 2 eV too narrow, and can close."], "caution": "Some of these results are doubtful; see the notes after them.", "values": {"formation_energy_eV_per_atom": -0.406, "energy_above_hull_meV_per_atom": 15, "cohesive_energy_eV_per_atom": 2.79, "band_gap_eV": 0.7, "gap_is_direct": false, "least_direct_gap_eV": 0.88, "density_g_per_cm3": 5.89, "volume_Å3_per_atom": 25.85, "magnetic_order": "none", "dimensions_of_bonding": 3, "is_polar": false, "nearest_neighbours_Å": {"Pd–Br": 2.46, "Ag–Br": 2.74}, "neighbours": {"Ag": "6 Br (2 at 2.74, 2 at 2.81 and 2 at 3.02 Å) [AgBr₆ octahedron, uneven bonds, angles 74 to 99°]", "Pd": "6 Br (4 at 2.46 and 2 at 3.36 Å) [PdBr₄ square]", "Br1": "1 Pd at 2.46 Å and 4 Ag (2 at 2.81 and 2 at 3.02 Å)", "Br2": "2 Pd at 2.46 and 3.36 Å and 2 Ag at 2.74 Å"}, "shortest_distances_of_other_pairs_Å": {"Ag–Pd": 3.88}, "lowest_mixture_of_other_formulas": [{"formula": "AgBr", "space_group": "Fm-3m", "share_of_atoms": 0.571, "formation_energy_eV_per_atom": -0.436, "structure_is_from": "the Materials Project"}, {"formula": "PdBr2", "space_group": "P2_1/c", "share_of_atoms": 0.429, "formation_energy_eV_per_atom": -0.4, "structure_is_by_analogy": true}], "energy_above_that_mixture_meV_per_atom": 15}, "structure": {"cell": {"a": 10.715, "b": 8.251, "c": 8.186}, "sites": [["Ag", "8e", 0.25, 0.232, 0.25], ["Pd", "4a", 0, 0, 0], ["Br", "8d", 0.2298, 0, 0], ["Br", "8f", 0, 0.2013, 0.7783]], "relaxed_in": "r²SCAN+rVV10", "before_relaxation": {"source": "a calculated one from the Open Quantum Materials Database", "space_group": "Cmce", "cell": {"a": 10.625, "b": 8.42, "c": 8.387}, "sites": [["Ag", "8e", 0.25, 0.2254, 0.25], ["Pd", "4a", 0, 0, 0], ["Br", "8d", 0.2326, 0, 0], ["Br", "8f", 0, 0.1976, 0.7822]]}}, "notes_on_the_results": {"notes": ["With a gap as narrow as this crystal's, r²SCAN+rVV10 can put the wrong valley lowest, as it does in Ge.", "Through its 6 Br, Ag shares edges with 4 Ag and 4 Pd, and corners with 6 Ag (Ag–Br–Ag 155 to 172°). Through its 6 Br, Pd shares edges with 8 Ag, and corners with 4 Pd (Pd–Br–Pd 175°).", "No lower state came from starting with parallel or opposed spins.", "The band gap is indirect, from Γ to a point near k = (0, 0.57, 0). The least direct gap lies at a point near k = (1, 0.2, 0.2). Here k is in the reciprocal axes of the conventional cell."], "on_the_method": {"known_error": "On compounds with a large volume per atom in our tests, it missed measured formation enthalpies by 0.06 eV per atom and volumes by 1.7% on average. Its competing phases and elements may have used any of our builds. Put on one zero, their energies agreed within 0.13 meV per atom in nine of ten, but about one magnetic run in fifty ended in another state."}}, "run_times": {"relaxation_and_ground_state": ["The learned potential PET-MAD, first guess at the structure, which DFT may not use (14 atoms): 10 s on 4 vCPUs (AMD EPYC).", "r²SCAN+rVV10 single point, 2 runs (14 atoms): 14 s (36 k-points, light settings) and 30 s (32 k-points, spin-polarised) on 4 vCPUs (Intel Xeon).", "r²SCAN+rVV10 single point, 2 runs (14 atoms): 6 s (36 k-points, spin-polarised, light settings) and 8 s (128 k-points) on 16 vCPUs (Intel Xeon).", "r²SCAN+rVV10 relaxation (14 atoms, 60 k-points, 5 steps): 15 s on 16 vCPUs (Intel Xeon).", "r²SCAN+rVV10 single point with band energies, 2 runs (14 atoms, 60 k-points): 10 s (bands at 42 k-points) and 12 s (bands at 77 k-points) on 16 vCPUs (Intel Xeon).", "r²SCAN+rVV10 single point with band energies (14 atoms, 60 k-points, bands at 10 k-points): 32 s on 4 vCPUs (Intel Xeon).", "Together these used 19 vCPU-minutes."]}}